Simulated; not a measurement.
{"material": "amorphous Ta₅₉Hf₄₁ oxide", "nominal_atomic_percent": {"Hf": 12.44, "O": 69.65, "Ta": 17.91}, "how_its_cells_were_made": "The learned potential PET-MAD-S 1.6 cooled 6 melts of about 100 atoms (starting temperature 4300 to 4500 K) at 95 to 99 K/ps, with its pressure corrected to DFT's, to 45% of their starting temperature, and then to 300 K in a few ps. VASP, in r²SCAN+rVV10 without spin, then relaxed each glass's atoms and volume at 0 K. Springs kept the hot anions from pairing. So fast a quench leaves more disorder than a real glass has, and the composition may really crystallise or unmix.", "cell": "Number 3 of 6. One cell's values scatter about the glass's.", "atoms_in_the_cell": {"Hf": 12, "O": 69, "Ta": 18}, "structure": {"method": "A learned potential's quench, last relaxed in r²SCAN+rVV10 by our DFT code.", "cubic_cell_side_angstrom": 11.067, "positions_angstrom": {"Hf": [[10.33, 4.17, 4.4], [8.34, 3.62, 1.65], [4.01, 5.77, 9.12], [2.81, 5.28, 3.55], [9.83, 9.53, 3.96], [6.3, 1.12, 0.05], [10.1, 0.96, 6.59], [9.86, 3.05, 9.86], [1.54, 2.14, 8.21], [0.72, 7.24, 4.92], [1.72, 8.15, 10.17], [7.12, 10.91, 5.84]], "O": [[6.79, 2.5, 1.28], [8.41, 1.5, 10.24], [10.07, 2.61, 0.81], [10.35, 1.49, 8.61], [0.65, 4.89, 0.75], [10.55, 10.16, 7.66], [5.25, 7.37, 8.6], [7.89, 6.88, 9.9], [6.76, 9.05, 6.97], [9.48, 7.87, 5.57], [5.27, 0.41, 6.58], [5.55, 1.75, 9.29], [10.67, 7.77, 3.22], [0.75, 5.54, 3.48], [6.4, 10.81, 1.51], [4.08, 2.06, 4.88], [7.67, 9.28, 4.6], [0.59, 2.76, 3.7], [5.65, 10.61, 4.18], [6.98, 5.04, 2.29], [2.58, 7.09, 4.39], [3.93, 9.4, 1.69], [6.66, 6.81, 4.87], [2.71, 0.85, 9.15], [8.34, 4.59, 4.91], [1.03, 0.87, 6.69], [2.0, 6.38, 8.96], [10.81, 11.01, 2.86], [9.2, 2.47, 3.15], [7.83, 6.19, 7.38], [5.88, 4.92, 9.48], [3.87, 5.15, 7.29], [10.97, 5.54, 5.94], [1.55, 1.66, 1.24], [1.94, 9.95, 0.16], [3.24, 4.27, 10.33], [0.56, 9.35, 5.07], [6.2, 7.85, 2.46], [10.89, 7.53, 9.4], [4.24, 0.88, 0.49], [4.78, 4.81, 4.31], [2.86, 3.93, 2.05], [2.04, 9.3, 8.56], [8.22, 0.38, 7.5], [9.88, 9.91, 10.59], [4.3, 6.33, 2.24], [9.63, 5.0, 2.57], [1.07, 7.44, 0.9], [8.2, 3.52, 8.15], [2.91, 10.37, 6.09], [0.84, 2.88, 10.0], [9.41, 7.15, 0.88], [3.47, 2.41, 7.37], [4.86, 10.07, 8.85], [3.55, 7.3, 10.7], [9.86, 2.85, 6.02], [7.35, 1.79, 5.38], [8.61, 9.54, 2.3], [8.41, 4.3, 10.73], [6.01, 8.4, 10.95], [1.31, 4.1, 7.67], [9.22, 11.07, 5.12], [7.11, 10.59, 9.96], [0.95, 7.64, 6.91], [8.35, 8.97, 8.83], [2.48, 4.22, 5.16], [2.93, 0.1, 3.22], [10.17, 5.0, 8.89], [5.98, 3.84, 6.41]], "Ta": [[10.88, 6.41, 1.84], [7.78, 3.39, 6.21], [10.84, 1.73, 2.41], [6.27, 8.84, 9.04], [1.97, 3.63, 0.45], [8.89, 10.98, 9.28], [3.94, 0.24, 4.81], [2.8, 0.08, 1.27], [4.65, 7.89, 1.05], [7.63, 5.17, 9.14], [5.9, 5.98, 3.35], [4.06, 3.74, 6.05], [4.4, 0.78, 8.29], [1.18, 9.67, 6.96], [6.84, 9.61, 2.8], [9.39, 8.07, 10.29], [0.5, 5.73, 7.85], [7.77, 7.6, 6.15]]}}, "density": {"method": "The volume that VASP's r²SCAN+rVV10 gave after the learned potential's quench.", "known_error": "It was 4% from the measured density (root mean square) in 45 oxide glasses and dense films.", "g_per_cm3": 7.97}, "thermal_conductivity": {"method": "Calculated by the harmonic theory of Allen and Feldman, in r²SCAN+rVV10 without spin, by our plane-wave PAW DFT code. That relaxed the cell's atoms again at its volume, to 0.003 eV/Å, and found its force constants by perturbation theory, at 500 eV and Γ. They were interpolated to 4×4×4 wavevectors, with the long-ranged forces of the Born charges. A mode's diffusivity sums its couplings to the others by the heat flux, and we gave that sum's delta function a Gaussian's standard deviation of 1.1 meV, which is four spacings of the lower half of the modes. The modes have Bose–Einstein statistics, and the structure is frozen at every temperature. Anharmonicity, the long free paths of sound waves, any electrons' heat and a film's interfaces are left out.", "known_error": "It usually reads low, and it failed its check on films. For about 55 bulk oxide glasses at room temperature, it gave a median 0.8 of the measured value, and 0.65 to 1.1 for eight in ten. About a quarter of those were measured as diffusivities, which we multiplied by our own heat capacities. For 19 oxide and nitride films the median was 0.8 too, but that range was 0.5 to 1.6, and it predicted the changes between one laboratory's films no better than assuming none. In–Zn and In–Ga–Zn oxides read 0.45 to 0.75, and no oxide of Hf or Zr could be checked. Other temperatures are nearly unchecked, and the cold values can be much lower still, as Si₃N₄'s was at 100 K.", "at_300_k_w_per_m_k": 0.694, "along_x_y_and_z_at_300_k_w_per_m_k": [0.674, 0.709, 0.701], "by_temperature_w_per_m_k": {"100 K": 0.366, "150 K": 0.49, "200 K": 0.58, "250 K": 0.645, "300 K": 0.694, "400 K": 0.758, "500 K": 0.796, "600 K": 0.819}}, "dielectric_response": {"method": "Perturbation theory in r²SCAN+rVV10 by our DFT code, on a shifted 2×2×2 mesh, with the ions' part from the harmonic modes at Γ. One soft mode can dominate that part in a cell.", "known_error": "These weren't themselves checked against measurements. In 356 oxide cells both constants were a median 2% above those of a method in VASP, whose static constant erred by about 25% against measured oxides. That one was 1.6 to 1.8 times too high for five of nine films with much La or Zr, and only 0.4 to 0.6 of the four highest measured constants, those of Nb₂O₅, SrTa₂O₆, LaLuO₃ and a bismuth borate.", "electronic_dielectric_constant": 4.15, "static_dielectric_constant": 15.8, "mean_born_charges_e": {"Hf": 5.3, "O": -2.43, "Ta": 5.79}}, "run_times": ["r²SCAN+rVV10 relaxation, perturbation theory with a field and Allen–Feldman sums in our DFT code (99 atoms): 650 s on 16 vCPUs (AMD EPYC)."]}